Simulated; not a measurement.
{"formula": "KTb2CuS4", "space_group": "Cmcm", "property": "dielectric response", "method": {"name": "r²SCAN perturbation theory, at 0 K", "program": "our DFT code", "known_error": "In our tests against measurements, in r²SCAN, electronic permittivities over 5, in transition metals' compounds, were typically 16% too high (12 crystals), and static ones under 20 in those compounds were 13% off (10, mostly measured at room temperature), but no tested crystal had 4f in the core without being an oxide."}, "notes": ["In our tests on crystals that have gaps under 1.5 eV and no Pb or Bi, the electronic permittivity was up to 40% off.", "Our six compounds of Cu had electronic permittivities 15 to 38% too high.", "The indices and the reflectance, at normal incidence, hold well below the gap and above the vibrations, and the polarisability is by Clausius and Mossotti's relation. A single permittivity is a mean over directions, and the single index and the reflectance follow from the mean electronic permittivity. The principal indices are listed lowest first, and the birefringence is their spread.", "Tensors have x along a and y in the plane of a and b, and a Born tensor is that of the atom at its site's listed position, with a row for each direction of the field. An element's sites are numbered in the structure's order.", "The listed frequencies are harmonic, at Γ and transverse, with each degenerate set given once. Stability away from Γ wasn't calculated.", "The remaining notes are on the crystal's structure and ground state.", "Tb is calculated as trivalent, with its 4f electrons held in the core, so their moment and levels are left out. Its PAW file is pslibrary's, regenerated with an added f projector that was set by agreement with VASP.", "r²SCAN puts Cu's and Ag's filled d levels too high, so such a compound's gap is typically 0.6 to 1.1 eV too narrow, and can close."], "caution": "Some of these results are doubtful; see the notes after them.", "values": {"static_permittivity": 14.1, "electronic_permittivity": 5.86, "ionic_permittivity": 8.19, "refractive_index": 2.42, "principal_refractive_indices": [2.286, 2.455, 2.517], "birefringence": 0.231, "reflectance_below_the_gap": 0.173, "electronic_polarisability_Å3_per_formula_unit": 27.1, "static_permittivity_tensor": [[14.9, 0, 0], [0, 11.2, 0], [0, 0, 16.1]], "electronic_permittivity_tensor": [[6.03, 0, 0], [0, 5.23, 0], [0, 0, 6.34]], "born_charges_e": [{"site": "K", "mean": 1.24, "tensor": [[1.08, 0, 0], [0, 1.49, 0], [0, 0, 1.15]]}, {"site": "Tb", "mean": 4.01, "tensor": [[4.27, 0, 0], [0, 3.46, -0.02], [0, 0.31, 4.29]]}, {"site": "Cu", "mean": 0.32, "tensor": [[0.47, 0, 0], [0, 0.37, 0], [0, 0, 0.13]]}, {"site": "S1", "mean": -2.8, "tensor": [[-3.58, 0, 0], [0, -3.08, 0.95], [0, 0.84, -1.73]]}, {"site": "S2", "mean": -2.14, "tensor": [[-1.63, 0, 0], [0, -1.4, 0], [0, 0, -3.38]]}, {"site": "S3", "mean": -2.32, "tensor": [[-2.44, 0, 0], [0, -2.14, 0.38], [0, 0.51, -2.37]]}], "infrared_active_frequencies_cm-1": [36, 80, 88, 94, 103, 118, 125, 128, 135, 144, 188, 216, 222, 226, 242, 250, 257, 260, 274, 327, 331], "permittivity_that_each_adds": [0.48, 0.18, 0.15, 0.76, 0.0, 0.01, 0.09, 0.37, 0.34, 0.11, 2.66, 0.67, 1.32, 0.06, 0.81, 0.02, 0.04, 0.08, 0.02, 0.0, 0.01], "other_optical_frequencies_cm-1": [47, 63, 78, 81, 82, 84, 101, 110, 119, 119, 127, 132, 156, 187, 223, 225, 226, 243, 244, 252, 259, 299, 310, 315], "highest_polar_longitudinal_frequency_cm-1": 334}, "structure": {"cell": {"a": 3.96, "b": 13.501, "c": 13.713}, "sites": [["K", "4c", 0, 0.1085, 0.25], ["Tb", "8f", 0, 0.3655, 0.0628], ["Cu", "4c", 0, 0.8369, 0.25], ["S", "4a", 0, 0, 0], ["S", "4c", 0, 0.4303, 0.25], ["S", "8f", 0, 0.2632, 0.6121]], "relaxed_in": "r²SCAN", "starting_structure": "a measured one from the Crystallography Open Database"}, "ground_state": {"method": "r²SCAN", "program": "our DFT code", "energy_above_hull_meV_per_atom": 0, "magnetic_order_without_4f_moments": "none"}, "notes_on_the_results": {"notes": ["The least direct gap is only 1.25 eV in r²SCAN, whose gaps are usually too narrow, so the electronic permittivity and the figures that grow with it may be too large. In our tests r²SCAN's ε∞ was 7% above measurement in GaAs, but 29% in Cu₂O, whose band edge has d states.", "Of the 8.19 that the ions add to the mean permittivity, 2.66 comes from the vibration at 188 cm⁻¹ (kinetic energy 80% S and 15% Tb), 1.32 from that at 222 cm⁻¹ (76% S, 11% Tb and 11% Cu) and 0.81 from that at 242 cm⁻¹ (85% S). The lowest vibration that adds 0.1 or more is at 36 cm⁻¹ (66% Tb and 24% S), and adds 0.48. The polar vibrations' mean frequency, weighted by what each adds and taken over inverse squares, is 110 cm⁻¹.", "The lowest optical vibration's kinetic energy is 66% Tb and 24% S, and the highest one's 94% S.", "The structure's symmetry forbids piezoelectricity."]}, "run_times": {"this_property": ["Our DFT code, r²SCAN DFPT Γ-point phonons, permittivity and Born charges with their ground state (16 atoms, 80 k-points, 320-point k-mesh for the field's response in a reduced basis): 13 min on 16 vCPUs (AMD EPYC)."]}}